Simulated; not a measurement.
{"formula": "HfTiNbAu", "space_group": "P4mm", "property": "electric field gradients and quadrupole couplings", "method": {"name": "r²SCAN", "program": "dft", "known_error": "These runs use's own PAW data, which differ from the ground state's."}, "notes": ["The gradients are for atoms at rest. Vzz is the tensor's principal value of largest size. A coupling is the size of eQVzz/h, for the isotope's tabulated quadrupole moment Q (Stone, IAEA, INDC(NDS)-0833, 2021).", "Spin–orbit coupling is left out, which can move the gradients at and beside Hf and Au. In our tests it moved some heavy elements' by next to nothing, and Bi's in Bi₂Se₃ by over half."], "caution": "Some of these results are doubtful; see the notes after them.", "values": {"sites": {"Hf": {"Vzz_1e21_V_per_m2": 8.73, "asymmetry": 0.0, "isotope": "177Hf", "quadrupole_coupling_size_MHz": 711, "highest_NQR_line_MHz": 152}, "Ti": {"Vzz_1e21_V_per_m2": 1.9, "asymmetry": 0.0, "isotope": "49Ti", "quadrupole_coupling_size_MHz": 11.3, "highest_NQR_line_MHz": 2.43}, "Nb": {"Vzz_1e21_V_per_m2": 9.83, "asymmetry": 0.0, "isotope": "93Nb", "quadrupole_coupling_size_MHz": 76.1, "highest_NQR_line_MHz": 12.7}, "Au": {"Vzz_1e21_V_per_m2": -28.3, "asymmetry": 0.0, "Vzz_axis": "along c (towards a neighbouring Nb)", "isotope": "197Au", "quadrupole_coupling_size_MHz": 374, "highest_NQR_line_MHz": 187}}}, "structure": {"cell": {"a": 3.346, "c": 6.525}, "sites": [["Hf", "1a", 0, 0, 0], ["Ti", "1a", 0, 0, 0.4866], ["Nb", "1b", 0.5, 0.5, 0.2605], ["Au", "1b", 0.5, 0.5, 0.7381]], "relaxed_in": "r²SCAN", "starting_structure": "a calculated one from the Alexandria database"}, "ground_state": {"method": "r²SCAN", "program": "dft", "energy_above_hull_meV_per_atom": 66, "magnetic_order": "none"}, "notes_on_the_results": {"notes": ["By Löwdin's projections in the DFT code, Au's d orbitals hold 9.53 electrons, and dxy + dx²−y² − (dxz + dyz)/2 − dz² is +0.04, with z along the axis of Vzz. These counts move charge from anions to cations, so they compare only between sites with like neighbours, and to about 0.03 electron. A positive imbalance makes Vzz more positive, but uneven p orbitals, which aren't counted, often outweigh it.", "The gradient at Au is less sure than the known error says. Those of linear gold(I) were 11 to 38% too small, and those of square-planar gold(III) up to 1.9 mm/s off, most of all where the measured one is near zero.", "At Hf, Ti and Nb, a coarser mesh of k-points may change the gradient by up to a quarter, or by 0.04 × 10²¹ V/m² where it is small."]}, "run_times": {"this_property": ["r²SCAN single point with electric field gradients (4 atoms, 13,750 k-points): 6.9 min on 4 vCPUs (Intel Xeon).", "r²SCAN single point with electric field gradients on a coarser k-mesh as a check (4 atoms, 5,202 k-points): 73 s on 4 vCPUs (Intel Xeon).", "r²SCAN single point (4 atoms, 2,744 k-points): 41 s on 4 vCPUs (AMD EPYC).", "Together these used 35 vCPU-minutes."]}}